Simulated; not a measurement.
{"formula": "PbO", "space_group": "P4/nmm", "property": "point defect", "of": {"defect": "C on O's site"}, "method": {"name": "DD-RSH-CAM supercell at one k-point, with the atoms relaxed from where r²SCAN+rVV10 left them after a search in PBEsol, and corrected for its size, with r²SCAN+rVV10's changes of energy in a larger supercell of 100 atoms", "program": "VASP 6.6.1, with our DFT code for the band gap and the permittivities, and pydefect 0.10.1 for the correction", "known_error": "Four deep acceptors' levels were 0.4 to 1.2 eV deeper than measured; those tests had no larger supercell and no relaxation in the hybrid."}, "notes": ["Charges from +4 to −2 were calculated, in a supercell of 48 atoms whose images lie 10.2 Å apart. There, at one mean-value k-point, away from Γ, VASP relaxed 28 defect structures with PBEsol, and then, with r²SCAN+rVV10, the best at each charge that the defect held. A relaxation stops, often at its first step in the second functional, once it is predicted to gain under 4 meV more in the first or 8 meV in the second, and that gain is counted. One that runs out of steps may have up to 50 meV left. The size correction (after Kumagai and Oba) uses a static permittivity of 8.5 to 19.5 by axis.", "In our tests on nine oxides of Zn, Cd or main-group metals, DD-RSH-CAM's gap was always wider than the measured one, by 0.7 eV on average. So this gap may be too wide, and levels may lie nearer one edge or both than is given.", "The remaining notes are on the crystal's structure and ground state.", "The gap in r²SCAN+rVV10 is typically 20 to 30% too narrow, by our tests."], "caution": "Some of these results are doubtful; see the notes after them.", "structure": {"origin_choice": 2, "cell": {"a": 3.979, "c": 5.012}, "sites": [["Pb", "2c", 0.25, 0.25, 0.2363], ["O", "2a", 0.75, 0.25, 0]], "relaxed_in": "r²SCAN+rVV10", "starting_structure": "a measured one from the Crystallography Open Database"}, "values": {"host_band_gap_eV": 2.37, "stable_charges": [4, 3, 2, -1, -2], "further_charges_may_be_stable": true, "transition_levels": [{"charges": "+4/+3", "above_valence_band_eV": 0.49, "below_conduction_band_eV": 1.88}, {"charges": "+3/+2", "above_valence_band_eV": 1.19, "below_conduction_band_eV": 1.18}, {"charges": "+2/-1", "above_valence_band_eV": 1.64, "below_conduction_band_eV": 0.73}, {"charges": "-1/-2", "above_valence_band_eV": 1.86, "below_conduction_band_eV": 0.51}], "capture_of_a_carrier": {"charge_before": 2, "captures": "hole", "zero_phonon_line_eV": 1.19, "relaxation_energy_eV": 0.51, "mean_phonon_energy_meV": 99, "huang_rhys_factor": null, "classical_barrier_to_nonradiative_capture_eV": 0.22, "emission_peak_if_radiative_eV": 0.68, "emission_width_at_300_K_eV": 0.54}}, "ground_state": {"method": "r²SCAN+rVV10", "program": "our DFT code", "energy_above_hull_meV_per_atom": 0, "magnetic_order": "none"}, "notes_on_the_results": {"notes": ["VASP then relaxed the perfect cell and seven of the defect's structures in DD-RSH-CAM, on the same lattice but without dispersion forces. The perfect cell's atoms moved by up to 0.04 Å, which gained 0.32 eV, and the defect's structures were given the same moves beforehand. The valence-band top is the perfect cell's highest level, moved by r²SCAN's step from its k-point to the true top. The gap of 2.37 eV is DD-RSH-CAM's by our DFT code on r²SCAN's structure, plus the 0.16 eV by which relaxing widened it at the cell's k-point. These values leave out spin–orbit coupling, which narrows the ground state's gap by 0.05 eV. DD-RSH-CAM's share of exact exchange falls from 100% at short range to 17% at long range, which is the inverse of the crystal's electronic permittivity, and is half way between at 0.4 Å.", "With r²SCAN+rVV10, VASP also relaxed the states that are stable or nearly so in a larger supercell, of 100 atoms whose images lie 12.9 Å apart, and corrected them likewise. That changed their energies by −0.37 eV at +4, −0.19 eV at +3, −0.06 eV at +2, +0.03 eV at +1, 0.00 eV at 0, +0.01 eV at −1 and −0.04 eV at −2. DD-RSH-CAM wasn't run in that cell, and its energies at those charges are given the same changes. A still larger cell might move a level by up to as much again, either way.", "As the Fermi level rises through the gap, the defect's charge goes from +4 to +3, then +2, then −1, then −2. (+4/+3) lies 0.49 eV above the valence-band top and 1.88 eV below the conduction-band bottom. (+3/+2) lies 1.19 eV above the valence-band top and 1.18 eV below the conduction-band bottom. (+2/−1) lies 1.64 eV above the valence-band top and 0.73 eV below the conduction-band bottom. It takes more than one electron at once (negative U), and there the charge +1 lies 0.09 eV higher and 0 lies 0.47 eV higher. (−1/−2) lies 1.86 eV above the valence-band top and 0.51 eV below the conduction-band bottom.", "Counting from the valence-band top, the study from r²SCAN+rVV10's energies, in HSE06's gap of 1.9 eV, has (+4/+3) at 0.03 eV; (+3/+2) at 0.76 eV; (+2/−1) at 1.18 eV; (−1/−2) at 1.45 eV. That puts (+4/+3) 1.86 eV, (+3/+2) 1.13 eV, (+2/−1) 0.71 eV and (−1/−2) 0.44 eV below HSE06's conduction-band bottom.", "At a charge of −2, it has 4 Pb at 2.27 Å, where O had 4 Pb at 2.30 Å. At a charge of −1, with one unpaired electron and 48% of the atoms' spin on one C, it has 4 Pb at 2.31 Å, where O had 4 Pb at 2.30 Å. At a charge of +2, it has 1 O at 1.23 Å and 1 Pb at 2.31 Å, where O had 4 Pb at 2.30 Å (of which 3 Pb are now 2.69 to 3.04 Å away), and lies 0.7 Å off the site, and one O atom has moved 1.3 Å towards the defect's site. At a charge of +3, with one unpaired electron and 71% of the atoms' spin on one C, one O and one Pb, it has 1 O at 1.19 Å and 1 Pb at 2.38 Å, where O had 4 Pb at 2.30 Å (of which 3 Pb are now 2.87 to 3.04 Å away), and lies 0.8 Å off the site, and one O atom has moved 1.3 Å towards the defect's site. At a charge of +4, it has 1 O at 1.13 Å, where O had 4 Pb at 2.30 Å (of which 4 Pb are now 2.71 to 3.68 Å away), and lies 1.4 Å off the site, and one Pb atom has moved 1.0 Å away from the defect's site.", "The defect's own relaxation in DD-RSH-CAM gained 0.17 eV at +4, 0.07 eV at +3, 0.07 eV at +2, 0.06 eV at +1, 0.03 eV at 0, 0.03 eV at −1 and 0.04 eV at −2.", "At a charge of +2 the defect can capture a hole from the valence-band top, which frees 1.19 eV. The atoms then move, by 4.0 amu^½ Å in mass-weighted distance, and give 0.51 eV to phonons, so the emission peaks at 0.68 eV. Of that relaxation, 0.18 eV is the correction for the cell's size, mostly for the ions' polarisation beyond it. The motion and its forces are only those within the cell. By the forces that set off that motion, the phonons' mean energy is 99 meV, and so the Huang–Rhys factor is 5.2. That makes the band 0.53 eV wide at half its height in the cold, and 0.54 eV at 300 K. The two states' parabolas cross 0.22 eV up, which is the classical barrier to capture without light. Any error in DD-RSH-CAM's gap passes into these energies. Stiff modes rule the phonons' mean energy, and far softer ones the atoms' motion, so that Huang–Rhys factor can't be trusted. This hybrid's light wasn't checked against measurement.", "Not every starting structure settled in the search for a distortion that traps an electron at a charge of +2, so a lower state at a charge of +1 may have been missed.", "No charge more positive than +4 was calculated, though it may reach one, so a level may be missing. Only the nearest neighbours are listed, so longer bonds may be left out.", "In r²SCAN another spin lay about as low at a charge of +2. The hybrid wasn't run with that spin, so such a charge may be more stable than it seems here."]}, "run_times": {"this_property": ["Our DFT code, r²SCAN DFPT permittivity and Born charges with their ground state (4 atoms, 192 k-points, further k-points of its own for the field's response): 17 s on 4 vCPUs (Intel Xeon Platinum 8259CL).", "Our DFT code, RPA@r²SCAN dielectric matrix at one q-point with its ground state (4 atoms, 4 k-points, 712 empty bands, 150 eV screening cutoff): 4 s on 4 vCPUs (AMD EPYC).", "Our DFT code, DD-RSH-CAM single point (4 atoms, 216 k-points): 20 s on 16 vCPUs (AMD EPYC).", "Our DFT code, DD-RSH-CAM's screened stand-in single point with band energies (4 atoms, 216 k-points, bands at 1 k-point): 31 s on 16 vCPUs (AMD EPYC).", "Our DFT code, r²SCAN single point, 2 runs (4 atoms): 4 s (108 k-points) and 4 s (490 k-points) on 4 vCPUs (Intel Xeon).", "Our DFT code, r²SCAN single point with band energies, 3 runs (4 atoms): from 3 s (108 k-points, bands at 89 k-points) to 5 s (216 k-points, bands at 4 k-points) on 4 vCPUs, summing to 12 s.", "Our DFT code, HSE06 single point with band energies (4 atoms, 108 k-points, bands at 1 k-point): 11 s on 16 vCPUs (AMD EPYC).", "Our DFT code, r²SCAN DFPT Γ-point phonons, permittivity and Born charges with their ground state (4 atoms, 192 k-points, further k-points of its own for the field's response): 22 s on 4 vCPUs (AMD EPYC).", "pydefect, finite-size charge corrections, 50 runs: 2 to 4 s each on 4 vCPUs, summing to 2.2 min.", "Its runs, timed or not, include those on the perfect crystal, and the semilocal search for the defect's structures."]}}